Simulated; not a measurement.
{"formula": "CaAgP", "space_group": "P-62m", "property": "Seebeck coefficient against doping and temperature", "of": {"carriers": "electrons"}, "method": {"name": "Boltzmann equation at a constant relaxation time, on r²SCAN's bands with spin–orbit coupling", "program": "The DFT code and BoltzTraP2 26.3.1", "known_error": "In our tests on six undoped semimetals at 300 K, it had the wrong sign in four, and missed the measured coefficients by 9 to 177 μV/K. In later tests with the DFT code on ScAs and WSi₂, whose bands overlap by over 1 eV, it had the right signs, and missed their small coefficients by up to 7 μV/K. In our tests on 18 doped crystals with gaps under 1 eV in r²SCAN, it missed 76 measured coefficients by 24 μV/K in the median, and nine in ten by under 100."}, "notes": ["BoltzTraP2 interpolated the bands from 90 k-points that symmetry leaves distinct, and misses further points near the edges by about 1 meV.", "Each mass is that of one parabolic band with as many electrons and the same conductivity or Seebeck coefficient. Those are of the electrons alone, and count the undoped crystal's own among them.", "The values without an axis are for grains of all orientations side by side.", "While one sign of carrier conducts, the coefficient depends on how the relaxation time changes with energy, and not on its length. The second set of values has scattering in proportion to the density of states, which in doped crystals missed measurements by more, nearly always falling short, and sometimes had the wrong sign.", "Doping only moves the Fermi level in the static crystal's bands, which is crude at 10²¹ per cm³. Phonon drag and polarons are left out, and whether the crystal can be so doped or so heated isn't calculated."], "caution": "Some of these results are doubtful; see the notes after them.", "structure": {"cell": {"a": 7.031, "c": 4.184}, "sites": [["Ca", "3f", 0.4119, 0, 0], ["Ag", "3g", 0.7482, 0, 0.5], ["P", "1a", 0, 0, 0], ["P", "2d", "1/3", "2/3", 0.5]], "relaxed_in": "r²SCAN", "starting_structure": "a measured one from the Crystallography Open Database"}, "values": {"net_doping_per_cm3": [1e+18, 1e+19, 1e+20, 1e+21], "seebeck_coefficient_microvolt_per_K": {"300 K": [-26, -50, -23, null], "600 K": [3, -68, -51, null], "900 K": [7, -45, -84, null]}, "seebeck_coefficient_with_scattering_by_density_of_states_microvolt_per_K": {"300 K": [-73, -8, 4, null], "600 K": [-46, -33, 8, null], "900 K": [-35, -33, 8, null]}, "seebeck_coefficient_by_axis_microvolt_per_K": {"a": {"300 K": [-59, -76, -25, null], "600 K": [-55, -112, -54, null], "900 K": [-57, -102, -84, null]}, "c": {"300 K": [-12, -31, -19, null], "600 K": [34, -33, -47, null], "900 K": [50, 2, -82, null]}}, "conductivity_over_relaxation_time_1e18_per_ohm_m_s": {"300 K": [1.0, 2.5, 11, null], "600 K": [2.0, 2.5, 10, null], "900 K": [3.0, 3.2, 9.8, null]}, "conductivity_over_relaxation_time_by_axis_1e18_per_ohm_m_s": {"a": {"300 K": [0.44, 1.6, 10, null], "600 K": [1.0, 1.7, 9.6, null], "900 K": [1.8, 2.2, 8.9, null]}, "c": {"300 K": [2.1, 4.3, 12, null], "600 K": [3.8, 4.2, 12, null], "900 K": [5.4, 5.3, 11, null]}}, "undoped_seebeck_coefficient_microvolt_per_K": {"300 K": 15, "600 K": 16, "900 K": 14}, "undoped_seebeck_coefficient_with_scattering_by_density_of_states_microvolt_per_K": {"300 K": -57, "600 K": -44, "900 K": -35}, "undoped_seebeck_coefficient_by_axis_microvolt_per_K": {"a": {"300 K": -13, "600 K": -40, "900 K": -50}, "c": {"300 K": 26, "600 K": 45, "900 K": 56}}, "undoped_conductivity_over_relaxation_time_1e18_per_ohm_m_s": {"300 K": 0.97, "600 K": 2.0, "900 K": 3.0}, "undoped_conductivity_over_relaxation_time_by_axis_1e18_per_ohm_m_s": {"a": {"300 K": 0.41, "600 K": 1.0, "900 K": 1.8}, "c": {"300 K": 2.1, "600 K": 3.9, "900 K": 5.5}}, "undoped_carriers_of_each_sign_per_cm3": {"300 K": 1.3e+18, "600 K": 4.3e+18, "900 K": 9e+18}, "fermi_level_above_the_conduction_band_bottom_eV": {"300 K": [0.01, 0.11, 0.42, null], "600 K": [0.02, 0.09, 0.4, null], "900 K": [0.04, 0.09, 0.37, null]}, "conductivity_mass_in_electron_masses": {"300 K": [0.075, 0.12, 0.27, null], "600 K": [0.11, 0.14, 0.27, null], "900 K": [0.15, 0.17, 0.29, null]}, "seebeck_mass_in_electron_masses": {"300 K": [0.1, 0.082, 0.17, null], "600 K": [0.099, 0.1, 0.19, null], "900 K": [0.12, 0.12, 0.21, null]}, "highest_power_factor_over_relaxation_time_1e10_W_per_m_K2_s": {"300 K": 0.76, "600 K": 3.9, "900 K": 11}, "doping_at_that_power_factor_per_cm3": {"300 K": 5e+18, "600 K": 2e+20, "900 K": 2e+20}, "seebeck_coefficient_at_that_power_factor_microvolt_per_K": {"300 K": -68, "600 K": -53, "900 K": -82}, "gap_of_these_bands_eV": 0.02}, "ground_state": {"method": "r²SCAN", "program": "dft", "energy_above_hull_meV_per_atom": 0, "magnetic_order": "none"}, "notes_on_the_results": {"notes": ["The undoped crystal's own electrons and holes change the coefficient by 10 μV/K or more up to 10¹⁸ per cm³ at 300 K, up to 10¹⁹ at 600 K and up to 10¹⁹ at 900 K, and the second set's often at heavier doping and lower temperature too. Those values, of which some even have their sign reversed, hang on the gap, and on giving electrons and holes the same relaxation time. r²SCAN usually makes a gap too narrow. HSE06 gives these bands a gap of 0.18 eV.", "The bands have a gap of 0.02 eV, against a gap or overlap of under 0.05 eV without spin–orbit coupling. A narrow gap or an overlap can change much with the method, and these results with it.", "Within 0.3 eV of their bottom, the conduction bands have minima at a point near k = (0.03, 0.02, 0) (one valley). Here k is in the reciprocal axes of the conventional cell. Valleys with a barrier of under 15 meV between them count as one.", "If the real crystal has a gap, even HSE06 may leave it too narrow or closed, since the structure was relaxed without one, which can move the bonds that set it.", "The undoped values hang on the gap, and the coefficient above all on the assumption that electrons and holes have the same relaxation time. At 300, 600 and 900 K the two sets disagree even in its sign, so the bands alone don't settle it.", "A null Seebeck coefficient at one doping is where the Fermi level would lie over 0.5 eV beyond the gap, which wasn't calculated.", "The highest power factor is sought among the dopings of 10¹⁷ to 10²¹ per cm³ that give the coefficient the carriers' own sign, and leave the Fermi level within 0.5 eV of the gap. At 600 and 900 K it is still rising at one of those limits. At 300, 600 and 900 K its coefficient is under 100 μV/K in size, so the carriers' own conduction of heat would leave a poor thermoelectric.", "The remaining notes are on the crystal's structure and ground state.", "The ground state's bands, in r²SCAN, touch or overlap only slightly, and that functional can close a real gap."]}, "run_times": {"this_property": ["r²SCAN+SOC single point with band energies, 4 runs (9 atoms, 112 k-points): from 13 s (bands at 20 k-points) to 24 s (bands at 48 k-points) on 16 vCPUs (AMD EPYC), summing to 65 s.", "BoltzTraP2, band interpolation and Boltzmann transport (9 atoms, 12 bands, 90 irreducible k-points): 10 s on 4 vCPUs (AMD EPYC).", "BoltzTraP2, band interpolation and search for valleys (9 atoms, 12 bands, 90 irreducible k-points): 7 s on 4 vCPUs (AMD EPYC).", "Together these used 18 vCPU-minutes."]}}